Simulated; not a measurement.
{"material": "amorphous Sb₃₈As₂₂Te₄₀", "nominal_atomic_percent": {"As": 22.0, "Sb": 38.0, "Te": 40.0}, "how_its_cells_were_made": "A learned potential (a NEP) cooled 6 melts of about 100 atoms (starting temperature 1200 K) at 0.7 to 2.1 K/ps, under 0.3 GPa, and another, PET-MAD, annealed them. VASP, in r²SCAN+rVV10 without spin, then relaxed each glass's atoms and volume at 0 K. The melts were cooled under a load, which was chosen to bring six trial glasses near their measured densities. So fast a quench leaves more disorder than a real glass has, and the composition may really crystallise or unmix.", "cell": "Number 5 of 6. One cell's values scatter about the glass's.", "atoms_in_the_cell": {"As": 22, "Sb": 38, "Te": 40}, "structure": {"method": "A learned potential's quench, last relaxed in r²SCAN+rVV10 by our DFT code.", "cubic_cell_side_angstrom": 14.834, "positions_angstrom": {"As": [[2.68, 0.93, 10.64], [10.71, 4.98, 14.15], [1.19, 2.03, 12.24], [6.6, 2.9, 1.86], [5.82, 0.58, 4.43], [5.01, 4.39, 5.03], [7.49, 11.89, 0.66], [2.19, 2.31, 1.56], [10.12, 10.01, 9.49], [7.04, 7.29, 5.32], [7.18, 9.55, 0.13], [4.22, 11.75, 14.38], [11.95, 8.53, 8.46], [4.67, 2.54, 3.4], [0.11, 1.51, 0.42], [6.83, 5.44, 3.71], [3.62, 0.73, 0.22], [13.95, 7.52, 3.83], [6.09, 13.98, 2.38], [13.93, 1.16, 2.65], [12.35, 6.11, 5.15], [6.1, 0.86, 0.57]], "Sb": [[12.97, 2.16, 6.65], [4.51, 9.32, 0.92], [2.28, 10.81, 12.73], [2.93, 10.61, 8.32], [3.28, 6.1, 3.79], [9.59, 5.79, 10.32], [8.83, 12.35, 13.19], [0.6, 5.85, 0.53], [7.87, 8.04, 11.09], [10.97, 3.46, 8.38], [2.11, 6.81, 9.18], [14.37, 5.26, 6.77], [12.48, 3.18, 3.66], [14.59, 3.4, 10.3], [1.54, 0.5, 3.58], [0.16, 9.49, 14.24], [4.51, 8.22, 5.35], [12.15, 14.08, 14.32], [8.69, 1.68, 3.14], [12.4, 13.83, 2.36], [0.31, 12.94, 9.9], [2.96, 0.29, 7.39], [9.32, 10.65, 5.49], [8.61, 6.24, 0.47], [5.79, 6.05, 11.03], [9.4, 8.36, 13.54], [9.1, 1.5, 7.26], [4.69, 2.67, 10.84], [11.22, 11.3, 14.49], [3.84, 14.2, 12.46], [10.94, 12.26, 8.21], [0.61, 11.24, 4.15], [6.13, 10.22, 12.58], [12.35, 13.08, 10.61], [3.56, 13.28, 1.7], [7.83, 9.1, 3.49], [9.15, 3.71, 12.3], [6.63, 13.2, 7.81]], "Te": [[7.27, 4.86, 8.9], [6.35, 0.46, 11.86], [11.75, 6.95, 12.59], [13.4, 6.06, 9.34], [0.1, 4.6, 3.49], [2.59, 4.07, 8.79], [4.52, 8.31, 8.9], [13.85, 3.68, 14.32], [10.04, 7.4, 2.74], [10.69, 2.75, 1.38], [2.06, 2.37, 5.63], [1.7, 8.82, 1.69], [10.55, 7.46, 6.52], [8.87, 13.81, 9.52], [0.66, 13.25, 12.73], [4.41, 12.22, 10.11], [4.79, 10.45, 3.61], [12.99, 7.22, 1.37], [5.61, 1.19, 7.94], [0.07, 13.3, 5.91], [0.67, 7.15, 12.78], [8.88, 3.62, 5.18], [6.59, 4.61, 13.32], [8.15, 13.26, 5.31], [14.76, 12.44, 1.62], [1.43, 7.38, 6.47], [9.49, 0.14, 14.06], [9.6, 11.9, 2.19], [11.15, 0.1, 5.9], [5.15, 6.33, 1.68], [4.08, 8.3, 12.92], [13.62, 10.25, 7.23], [11.82, 2.38, 10.84], [14.65, 1.09, 8.67], [3.02, 3.67, 13.09], [7.96, 9.85, 7.85], [0.57, 10.03, 9.92], [12.82, 10.02, 4.39], [4.1, 13.61, 5.28], [12.34, 10.51, 11.73]]}}, "density": {"method": "The volume that VASP's r²SCAN+rVV10 gave after the learned potential's quench.", "known_error": "It was about 4% under the measured density in 32 chalcogenide glasses and films.", "g_per_cm3": 5.79}, "thermal_conductivity": {"method": "Calculated by the harmonic theory of Allen and Feldman, in r²SCAN+rVV10 without spin, by our plane-wave PAW DFT code. That relaxed the cell's atoms again at its volume, to 0.003 eV/Å, and found its force constants by perturbation theory, at 300 eV and Γ. They were interpolated to 4×4×4 wavevectors. The long-ranged forces of the Born charges are left out in this cell, where the filled and empty levels at that k-point, which may be a defect's, lie within 0.5 eV, and the levels there are smeared by 0.05 eV. A mode's diffusivity sums its couplings to the others by the heat flux, and we gave that sum's delta function a Gaussian's standard deviation of 0.29 meV, which is four spacings of the lower half of the modes. The modes have Bose–Einstein statistics, and the structure is frozen at every temperature. Anharmonicity, the long free paths of sound waves, any electrons' heat and a film's interfaces are left out.", "known_error": "It usually reads low, and it failed its check on changes. For about 35 chalcogenide glasses and films at room temperature, it gave a median of about 0.75 of the measured value, and 0.6 to 1.15 for eight in ten. Most bulk selenides read about 0.7, as did Ge₂Sb₂Te₅, the best-measured film, while one laboratory's films and two Te-rich glasses mostly read high. It followed the changes among bulk Ge–Ga–Se glasses, but among like tellurides it did worse than assuming none. Other temperatures are unchecked, and many such glasses soften or crystallise below 600 K.", "cautions": ["Some of these results are doubtful; see the notes after them."], "at_300_k_w_per_m_k": 0.152, "along_x_y_and_z_at_300_k_w_per_m_k": [0.176, 0.145, 0.136], "by_temperature_w_per_m_k": {"100 K": 0.143, "150 K": 0.148, "200 K": 0.151, "250 K": 0.152, "300 K": 0.152, "400 K": 0.153, "500 K": 0.153, "600 K": 0.153}, "notes_on_the_results": {"cautions": ["In this cell, some interpolated modes away from Γ are imaginary, and are left out."]}}, "notes_on_the_results": {"remarks": ["2 of the 6 melts showed Bragg peaks at first, and ended amorphous only when cooled again, faster."]}, "run_times": ["r²SCAN+rVV10 relaxation, perturbation theory and Allen–Feldman sums in our DFT code (100 atoms): 3,121 s on 16 vCPUs (AMD EPYC)."]}